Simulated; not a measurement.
{"material": "amorphous Ge₃₄As₃₂Te₃₄", "nominal_atomic_percent": {"As": 32.0, "Ge": 34.0, "Te": 34.0}, "how_its_cells_were_made": "A learned potential (a NEP) cooled 6 melts of about 100 atoms (starting temperature 1200 K) at 0.7 K/ps, under 0.3 GPa, and another, PET-MAD, annealed them. VASP, in r²SCAN+rVV10 without spin, then relaxed each glass's atoms and volume at 0 K. The melts were cooled under a load, which was chosen to bring six trial glasses near their measured densities. So fast a quench leaves more disorder than a real glass has, and the composition may really crystallise or unmix.", "cell": "Number 2 of 6. One cell's values scatter about the glass's.", "atoms_in_the_cell": {"As": 32, "Ge": 34, "Te": 34}, "structure": {"method": "A learned potential's quench, last relaxed in r²SCAN+rVV10 by our DFT code.", "cubic_cell_side_angstrom": 14.254, "positions_angstrom": {"As": [[9.42, 3.11, 8.78], [6.54, 11.14, 0.74], [8.81, 10.41, 1.53], [10.31, 2.03, 10.81], [0.35, 7.92, 12.38], [12.07, 8.46, 9.84], [12.81, 4.81, 8.78], [12.94, 10.82, 7.3], [11.36, 7.36, 13.98], [2.61, 7.83, 3.91], [13.58, 3.81, 12.61], [10.0, 11.43, 13.71], [8.0, 7.61, 0.35], [13.47, 9.39, 2.7], [11.41, 6.17, 10.28], [4.27, 4.98, 4.57], [13.8, 11.7, 9.34], [11.23, 12.21, 9.95], [0.78, 11.0, 5.99], [13.66, 0.88, 9.76], [9.55, 10.4, 9.75], [6.1, 6.29, 11.4], [6.75, 5.25, 4.82], [13.63, 2.99, 2.61], [13.55, 4.84, 4.27], [6.4, 10.33, 12.6], [3.14, 6.65, 6.01], [8.19, 5.34, 1.31], [11.23, 12.67, 7.52], [9.32, 7.5, 12.53], [4.88, 7.9, 7.22], [0.88, 5.58, 9.17]], "Ge": [[11.48, 6.03, 3.4], [1.35, 4.5, 11.39], [12.79, 6.16, 12.35], [12.61, 3.0, 10.45], [6.49, 6.07, 7.14], [7.25, 1.95, 8.33], [1.19, 5.93, 3.06], [2.83, 1.09, 1.52], [8.88, 9.95, 12.12], [4.01, 3.09, 6.15], [1.21, 11.96, 0.4], [0.19, 7.87, 9.98], [6.04, 7.95, 13.21], [7.9, 12.14, 8.67], [1.54, 1.63, 8.87], [7.72, 3.14, 14.19], [6.2, 9.16, 5.55], [9.94, 0.18, 1.02], [11.59, 3.15, 1.24], [2.38, 6.54, 12.39], [12.75, 0.4, 7.49], [4.73, 4.97, 1.31], [11.77, 8.56, 7.39], [9.58, 7.86, 6.17], [4.33, 10.4, 2.0], [3.35, 13.0, 12.22], [4.46, 0.78, 5.18], [10.63, 5.44, 1.06], [4.47, 13.18, 9.94], [13.11, 11.6, 1.23], [0.57, 8.92, 4.75], [7.11, 12.63, 4.53], [0.26, 0.38, 5.55], [6.55, 13.66, 1.11]], "Te": [[0.93, 13.78, 12.75], [10.78, 2.04, 6.78], [1.44, 3.24, 6.76], [10.12, 5.3, 5.5], [9.37, 2.27, 2.48], [4.62, 0.49, 13.78], [2.83, 13.77, 7.98], [11.12, 8.69, 3.59], [12.43, 1.2, 4.04], [3.88, 7.25, 10.37], [0.08, 7.43, 1.25], [5.51, 10.94, 9.12], [8.37, 7.12, 8.54], [8.25, 14.19, 13.33], [12.12, 0.97, 14.07], [2.79, 12.67, 2.43], [9.42, 4.0, 12.29], [4.7, 11.13, 4.77], [1.57, 10.05, 9.58], [9.81, 12.54, 2.86], [5.39, 3.97, 8.39], [5.06, 2.03, 2.79], [7.12, 0.87, 5.87], [12.4, 10.45, 13.18], [2.98, 2.56, 10.83], [3.07, 10.61, 13.27], [6.45, 0.62, 10.45], [8.3, 10.75, 6.19], [13.58, 12.42, 4.34], [5.33, 4.21, 12.9], [2.08, 4.33, 1.14], [3.82, 7.42, 0.28], [13.8, 7.23, 6.42], [6.95, 7.58, 3.62]]}}, "density": {"method": "The volume that VASP's r²SCAN+rVV10 gave after the learned potential's quench.", "known_error": "It was about 4% under the measured density in 32 chalcogenide glasses and films.", "g_per_cm3": 5.28}, "thermal_conductivity": {"method": "Calculated by the harmonic theory of Allen and Feldman, in r²SCAN+rVV10 without spin, by our plane-wave PAW DFT code. That relaxed the cell's atoms again at its volume, to 0.003 eV/Å, and found its force constants by perturbation theory, at 300 eV and Γ. They were interpolated to 4×4×4 wavevectors. The long-ranged forces of the Born charges are left out in this cell, where the filled and empty levels at that k-point, which may be a defect's, lie within 0.5 eV, and the levels there are smeared by 0.05 eV. A mode's diffusivity sums its couplings to the others by the heat flux, and we gave that sum's delta function a Gaussian's standard deviation of 0.39 meV, which is four spacings of the lower half of the modes. The modes have Bose–Einstein statistics, and the structure is frozen at every temperature. Anharmonicity, the long free paths of sound waves, any electrons' heat and a film's interfaces are left out.", "known_error": "It usually reads low, and it failed its check on changes. For about 35 chalcogenide glasses and films at room temperature, it gave a median of about 0.75 of the measured value, and 0.6 to 1.15 for eight in ten. Most bulk selenides read about 0.7, as did Ge₂Sb₂Te₅, the best-measured film, while one laboratory's films and two Te-rich glasses mostly read high. It followed the changes among bulk Ge–Ga–Se glasses, but among like tellurides it did worse than assuming none. Other temperatures are unchecked, and many such glasses soften or crystallise below 600 K.", "at_300_k_w_per_m_k": 0.164, "along_x_y_and_z_at_300_k_w_per_m_k": [0.174, 0.171, 0.147], "by_temperature_w_per_m_k": {"100 K": 0.15, "150 K": 0.158, "200 K": 0.162, "250 K": 0.163, "300 K": 0.164, "400 K": 0.165, "500 K": 0.166, "600 K": 0.166}}, "run_times": ["r²SCAN+rVV10 relaxation, perturbation theory and Allen–Feldman sums in our DFT code (100 atoms): 1,016 s on 16 vCPUs (AMD EPYC)."]}